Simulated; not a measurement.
{"material": "Re(0001) on MgO(110) (rock salt structure)", "family": "metal films on oxides and halides", "design": {"metal": "Re(0001)", "substrate": "MgO(110)"}, "interface": "Re(0001) on MgO(110) (rock salt structure)", "metal_structure": "hcp", "model": "A clean film on a clean face, at 0 K. It is strained to a common cell with at least six of its atoms to a layer, and never to a smaller one or a multiple of that, even where the two lattices match, so it usually meets the face at many different sites. The work of adhesion is the work to part them, or twice the metal's surface energy if that is less. The contact angle follows from it by the Young–Dupré equation.", "method": "r²SCAN+rVV10 with PAW at 450 eV, in the DFT code. The learned potential PET-MAD searched for the face's reconstruction and the film's placing, and DFT relaxed the lowest that it found, with the ceramic's lower half held and the film's outer layers rigid. There is no dipole correction. Each material's crystal and surface energy, and an insulator's band edges, were calculated once beforehand, and aren't among this design's timed runs.", "check_against_measurements": {"summary": "The work of adhesion was compared with published wetting, mostly read at second hand (Harding 1970, Ogino 1973, Li 1992, Gladkikh 2015, and others). Nearly all is of liquid drops, whose works were divided by 0.78, the median ratio of the liquids' measured tensions to the calculated surface energies. On 46 pairs, changes were 0.73 J/m² off, against 0.84 for predicting none, but changes of substrate alone were no better than predicting none, and Fe, Co and Ni on silica came out about 1 J/m² too low. So the least change is supported only for a change of metal. A single contact angle, fitted to all pairs, does better, at 0.60. Pairs that reacted in the laboratory were left out, though some are allowed here, such as Ti on MgO. The angle was not scored, and the height and the barrier are unchecked. Three pairs that were found later, on Y₂O₃ and BaTiO₃, were missed by 0.4 to 0.6 J/m², and leave those figures nearly as they are. Only 16 of the listed crystals were compared, so the rest are unchecked, as are films of Sb, Bi and compounds.", "properties": {"work of adhesion": {"bar": "missed, with an error in a change of 0.73 J/m² where at most 0.45 was allowed, and 73% of signs right where 80% were needed", "least_change_taken_as_resolved": "0.8 J/m²"}}, "failed": {"a work of adhesion's change between two substrates": "an error in a change of 0.68 J/m², against a bar of 0.45 and 0.60 for predicting no change"}}, "work_of_adhesion_J_per_m2": 2.24, "work_to_part_J_per_m2": 2.24, "work_to_part_before_sides_relax_J_per_m2": 2.61, "work_to_part_by_PET_MAD_J_per_m2": 2.18, "contact_angle_degrees": 108, "metal_surface_energy_J_per_m2": 3.21, "ceramic_surface_energy_mean_of_both_faces_J_per_m2": 2.67, "first_layer_above_highest_ceramic_atom_angstrom": 2.26, "first_layer_to_nearest_ceramic_atom": {"Re–O": {"least_angstrom": 2.12, "mean_angstrom": 2.72}, "Re–Mg": {"least_angstrom": 2.75, "mean_angstrom": 2.83}}, "in_the_top_angstrom_of_a_cell_of_the_bare_face": "1 O and 1 Mg", "area_angstrom2": 87.1, "film_principal_strains": [0.0256, -0.0041], "angle_as_laid_between_film_shortest_in_plane_bond_and_face_shortest_repeat_degrees": 6.7, "k_mesh": [4, 2, 1], "electron_barrier_with_HSE06_edges_eV": 2.94, "ceramic_HSE06_gap_on_its_mesh_eV": 6.61, "barrier_range_over_the_middle_atoms_eV": 0.29, "barrier_definition": "The bulk's HSE06 conduction edge, lined up on the electrostatic potential at the slab's middle atoms, less the slab's r²SCAN+rVV10 Fermi level. The range is the span of those atoms' line-ups. That span is between single sites of a thin, relaxed slab, and isn't the mean's error. In 173 test designs the innermost atoms alone moved the mean by at most about 0.25 eV.", "bulk_HSE06_and_r2SCAN_edges_seconds_on_16_CPUs": 3, "structure_relaxed_by_PET_MAD": {"cell_angstrom": [[-5.933, 4.195, 0.0], [-8.899, -8.39, 0.0], [0.0, 0.0, 27.251]], "elements": ["O", "O", "O", "O", "O", "O", "O", "Mg", "Mg", "Mg", "Mg", "Mg", "Mg", "Mg", "O", "O", "O", "O", "O", "O", "O", "Mg", "Mg", "Mg", "Mg", "Mg", "Mg", "Mg", "O", "O", "O", "O", "O", "O", "O", "Mg", "Mg", "Mg", "Mg", "Mg", "Mg", "Mg", "O", "O", "O", "O", "O", "O", "O", "Mg", "Mg", "Mg", "Mg", "Mg", "Mg", "Mg", "O", "O", "O", "O", "O", "O", "O", "Mg", "Mg", "Mg", "Mg", "Mg", "Mg", "Mg", "O", "O", "O", "O", "O", "O", "O", "Mg", "Mg", "Mg", "Mg", "Mg", "Mg", "Mg", "Re", "Re", "Re", "Re", "Re", "Re", "Re", "Re", "Re", "Re", "Re", "Re", "Re", "Re", "Re", "Re", "Re", "Re", "Re", "Re", "Re", "Re", "Re", "Re", "Re", "Re", "Re", "Re", "Re", "Re", "Re", "Re", "Re", "Re", "Re", "Re", "Re", "Re", "Re", "Re", "Re", "Re", "Re", "Re", "Re", "Re", "Re", "Re", "Re", "Re", "Re", "Re"], "positions_angstrom": [[-11.869, -2.095, 5.5], [-8.902, -2.095, 5.5], [-2.969, -2.095, 5.5], [-5.936, -2.095, 5.5], [-5.936, 2.1, 5.5], [-11.869, -6.29, 5.5], [-8.902, -6.29, 5.5], [-11.868, -4.196, 5.569], [-8.902, -4.196, 5.569], [-8.902, -0.0, 5.569], [-5.935, -4.196, 5.569], [-5.935, -0.0, 5.569], [-2.969, -0.0, 5.569], [-0.002, -0.0, 5.569], [-10.384, -4.195, 6.916], [-7.418, -4.195, 6.916], [-7.418, 0.0, 6.916], [-4.452, -4.195, 6.916], [-4.452, 0.0, 6.916], [-1.485, 0.0, 6.916], [-13.351, -4.195, 6.916], [-10.384, -2.098, 6.87], [-7.417, -2.098, 6.87], [-7.417, 2.097, 6.87], [-4.451, -2.098, 6.87], [-4.451, 2.097, 6.87], [-10.384, -6.293, 6.87], [-7.417, -6.293, 6.87], [-11.866, -2.098, 8.44], [-8.899, -2.098, 8.44], [-2.966, -2.098, 8.44], [-5.933, -2.098, 8.44], [-5.933, 2.098, 8.44], [-2.966, 2.098, 8.44], [-8.899, -6.293, 8.44], [-11.866, -4.195, 8.44], [-8.899, -4.195, 8.44], [-8.899, 0.0, 8.44], [-5.933, -4.195, 8.44], [-5.933, -0.0, 8.44], [-2.966, -0.0, 8.44], [0.0, 0.0, 8.44], [-10.374, -4.2, 9.918], [-7.423, -4.19, 9.918], [-7.43, 0.008, 9.91], [-4.468, -4.184, 9.913], [-4.45, 0.0, 9.908], [-1.468, -0.009, 9.911], [-13.329, -4.207, 9.913], [-10.387, -2.091, 9.895], [-7.427, -2.08, 9.887], [-7.416, 2.097, 9.871], [-4.457, -2.079, 9.875], [-4.441, 2.078, 9.876], [-10.371, -6.312, 9.885], [-7.41, -6.3, 9.894], [-11.865, -2.097, 11.421], [-8.94, -2.071, 11.416], [-2.994, -2.076, 11.382], [-5.988, -2.059, 11.408], [-5.901, 2.077, 11.384], [-2.907, 2.059, 11.406], [-8.854, -6.318, 11.414], [-11.826, -4.222, 11.433], [-8.9, -4.195, 11.432], [-8.951, 0.037, 11.433], [-5.972, -4.173, 11.432], [-5.954, 0.016, 11.458], [-2.941, -0.018, 11.456], [0.057, -0.041, 11.435], [-10.356, -4.228, 12.82], [-7.449, -4.156, 12.817], [-7.515, 0.088, 12.838], [-4.529, -4.122, 12.822], [-4.445, -0.0, 12.864], [-1.379, -0.081, 12.839], [-13.265, -4.272, 12.826], [-10.414, -2.058, 12.844], [-7.495, -2.02, 12.818], [-7.414, 2.097, 12.755], [-4.513, -2.083, 12.779], [-4.38, 2.078, 12.78], [-10.296, -6.364, 12.808], [-7.382, -6.346, 12.841], [-15.844, -4.838, 15.047], [-18.511, -5.245, 15.172], [-11.871, -2.111, 15.292], [-14.664, -2.32, 15.295], [-17.409, -2.652, 15.274], [-20.07, -3.165, 15.177], [-7.905, 0.6, 15.042], [-10.638, 0.315, 14.97], [-13.432, 0.081, 14.883], [-16.255, -0.15, 14.897], [-13.113, -4.562, 14.985], [-12.246, 2.593, 15.294], [-9.06, -1.908, 15.289], [-14.498, -4.088, 17.238], [-17.21, -4.397, 17.287], [-10.569, -1.134, 17.314], [-13.328, -1.462, 17.34], [-16.107, -1.779, 17.345], [-18.876, -2.096, 17.285], [-15.674, -6.636, 17.176], [-9.471, 1.385, 17.157], [-12.209, 1.016, 17.27], [-14.947, 0.701, 17.27], [-11.759, -3.792, 17.245], [-19.943, -4.681, 17.35], [-7.846, -0.799, 17.314], [-15.773, -5.042, 19.526], [-18.511, -5.364, 19.526], [-11.894, -2.137, 19.526], [-14.632, -2.46, 19.526], [-17.37, -2.783, 19.526], [-20.109, -3.105, 19.526], [-8.014, 0.767, 19.526], [-10.753, 0.444, 19.526], [-13.491, 0.122, 19.526], [-16.229, -0.201, 19.526], [-13.035, -4.719, 19.526], [-12.35, 2.703, 19.526], [-9.156, -1.814, 19.526], [-14.48, -4.074, 21.751], [-17.218, -4.396, 21.751], [-10.601, -1.169, 21.751], [-13.339, -1.492, 21.751], [-16.077, -1.814, 21.751], [-18.816, -2.137, 21.751], [-15.621, -6.655, 21.751], [-9.46, 1.413, 21.751], [-12.198, 1.09, 21.751], [-14.936, 0.767, 21.751], [-11.742, -3.751, 21.751], [-19.956, -4.719, 21.751], [-7.862, -0.846, 21.751]]}, "structure_relaxed_by_DFT": {"cell_angstrom": [[-5.933, 4.195, 0.0], [-8.899, -8.39, 0.0], [0.0, 0.0, 27.251]], "elements": ["O", "O", "O", "O", "O", "O", "O", "Mg", "Mg", "Mg", "Mg", "Mg", "Mg", "Mg", "O", "O", "O", "O", "O", "O", "O", "Mg", "Mg", "Mg", "Mg", "Mg", "Mg", "Mg", "O", "O", "O", "O", "O", "O", "O", "Mg", "Mg", "Mg", "Mg", "Mg", "Mg", "Mg", "O", "O", "O", "O", "O", "O", "O", "Mg", "Mg", "Mg", "Mg", "Mg", "Mg", "Mg", "O", "O", "O", "O", "O", "O", "O", "Mg", "Mg", "Mg", "Mg", "Mg", "Mg", "Mg", "O", "O", "O", "O", "O", "O", "O", "Mg", "Mg", "Mg", "Mg", "Mg", "Mg", "Mg", "Re", "Re", "Re", "Re", "Re", "Re", "Re", "Re", "Re", "Re", "Re", "Re", "Re", "Re", "Re", "Re", "Re", "Re", "Re", "Re", "Re", "Re", "Re", "Re", "Re", "Re", "Re", "Re", "Re", "Re", "Re", "Re", "Re", "Re", "Re", "Re", "Re", "Re", "Re", "Re", "Re", "Re", "Re", "Re", "Re", "Re", "Re", "Re", "Re", "Re", "Re", "Re"], "positions_angstrom": [[-11.869, -2.095, 5.5], [-8.902, -2.095, 5.5], [-2.969, -2.095, 5.5], [-5.936, -2.095, 5.5], [-5.936, 2.1, 5.5], [-11.869, -6.29, 5.5], [-8.902, -6.29, 5.5], [-11.868, -4.196, 5.569], [-8.902, -4.196, 5.569], [-8.902, -0.0, 5.569], [-5.935, -4.196, 5.569], [-5.935, -0.0, 5.569], [-2.969, -0.0, 5.569], [-0.002, -0.0, 5.569], [-10.384, -4.195, 6.916], [-7.418, -4.195, 6.916], [-7.418, 0.0, 6.916], [-4.452, -4.195, 6.916], [-4.452, 0.0, 6.916], [-1.485, 0.0, 6.916], [-13.351, -4.195, 6.916], [-10.384, -2.098, 6.87], [-7.417, -2.098, 6.87], [-7.417, 2.097, 6.87], [-4.451, -2.098, 6.87], [-4.451, 2.097, 6.87], [-10.384, -6.293, 6.87], [-7.417, -6.293, 6.87], [-11.866, -2.098, 8.44], [-8.899, -2.098, 8.44], [-2.966, -2.098, 8.44], [-5.933, -2.098, 8.44], [-5.933, 2.098, 8.44], [-2.966, 2.098, 8.44], [-8.899, -6.293, 8.44], [-11.866, -4.195, 8.44], [-8.899, -4.195, 8.44], [-8.899, 0.0, 8.44], [-5.933, -4.195, 8.44], [-5.933, 0.0, 8.44], [-2.966, 0.0, 8.44], [0.0, 0.0, 8.44], [-10.379, -4.197, 9.907], [-7.422, -4.19, 9.906], [-7.425, 0.006, 9.907], [-4.462, -4.187, 9.906], [-4.449, 0.0, 9.913], [-1.472, -0.006, 9.912], [-13.337, -4.202, 9.91], [-10.387, -2.092, 9.884], [-7.422, -2.083, 9.878], [-7.414, 2.098, 9.876], [-4.453, -2.083, 9.875], [-4.444, 2.086, 9.878], [-10.376, -6.306, 9.88], [-7.414, -6.298, 9.883], [-11.867, -2.094, 11.401], [-8.929, -2.08, 11.398], [-2.982, -2.083, 11.382], [-5.97, -2.072, 11.394], [-5.911, 2.084, 11.388], [-2.93, 2.073, 11.393], [-8.873, -6.306, 11.394], [-11.844, -4.208, 11.423], [-8.906, -4.191, 11.41], [-8.932, 0.023, 11.425], [-5.959, -4.18, 11.411], [-5.943, 0.011, 11.452], [-2.945, -0.01, 11.455], [0.036, -0.022, 11.439], [-10.364, -4.212, 12.805], [-7.443, -4.172, 12.792], [-7.482, 0.053, 12.831], [-4.513, -4.144, 12.806], [-4.437, -0.01, 12.882], [-1.408, -0.049, 12.859], [-13.284, -4.239, 12.831], [-10.408, -2.074, 12.806], [-7.472, -2.06, 12.78], [-7.417, 2.091, 12.76], [-4.488, -2.104, 12.76], [-4.405, 2.096, 12.772], [-10.329, -6.304, 12.78], [-7.398, -6.308, 12.796], [-15.81, -4.895, 15.104], [-18.516, -5.267, 15.182], [-11.871, -2.121, 15.277], [-14.646, -2.397, 15.276], [-17.397, -2.734, 15.256], [-20.103, -3.152, 15.188], [-7.95, 0.65, 15.09], [-10.664, 0.353, 14.997], [-13.443, 0.102, 14.908], [-16.242, -0.146, 14.959], [-13.078, -4.598, 15.038], [-12.298, 2.646, 15.281], [-9.095, -1.884, 15.285], [-14.469, -4.081, 17.255], [-17.193, -4.398, 17.274], [-10.59, -1.119, 17.288], [-13.35, -1.444, 17.272], [-16.11, -1.77, 17.264], [-18.852, -2.094, 17.236], [-15.642, -6.629, 17.194], [-9.463, 1.422, 17.188], [-12.189, 1.071, 17.223], [-14.927, 0.738, 17.237], [-11.733, -3.768, 17.244], [-19.928, -4.683, 17.31], [-7.847, -0.79, 17.309], [-15.757, -5.038, 19.521], [-18.495, -5.36, 19.521], [-11.878, -2.133, 19.521], [-14.616, -2.456, 19.521], [-17.354, -2.779, 19.521], [-20.093, -3.101, 19.521], [-7.998, 0.771, 19.521], [-10.737, 0.448, 19.521], [-13.475, 0.126, 19.521], [-16.213, -0.197, 19.521], [-13.019, -4.715, 19.521], [-12.334, 2.707, 19.521], [-9.14, -1.811, 19.521], [-14.464, -4.07, 21.746], [-17.202, -4.392, 21.746], [-10.585, -1.165, 21.746], [-13.323, -1.488, 21.746], [-16.061, -1.811, 21.746], [-18.8, -2.133, 21.746], [-15.605, -6.651, 21.746], [-9.444, 1.416, 21.746], [-12.182, 1.094, 21.746], [-14.92, 0.771, 21.746], [-11.726, -3.747, 21.746], [-19.94, -4.715, 21.746], [-7.846, -0.842, 21.746]]}, "run_times": ["search of a film's placings with PET-MAD (136 atoms): 98 s on 16 vCPUs (AMD EPYC).", "r²SCAN+rVV10 relaxation of a slab, 5 runs (52 to 136 atoms): 42 to 408 s each on 16 vCPUs (AMD EPYC).", "r²SCAN+rVV10 levels of a slab (136 atoms): 76 s on 16 vCPUs (AMD EPYC)."]}